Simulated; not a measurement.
{"formula": "K2Ag4S3", "space_group": "C2/m", "property": "orbital make-up of the electronic states", "method": {"name": "r²SCAN, with Löwdin's projections of the states", "program": "our DFT code", "known_error": "In our tests on 61 crystals, our DFT code and VASP agreed within 0.05 eV on a centre and 1 point on a share nine times in ten, but another choice of orbitals often changes a share by 10 to 60% of itself, and typically moves a centre by 0.1 eV, or by 0.3 for an early metal's d and 0.7 for a metal's p."}, "notes": ["Our DFT code projects the states on free atoms' orbitals, made orthogonal by Löwdin's method, and our own script averages over energy, so counts and shares are approximate.", "A shell's centre is the mean energy of the middle 80% of its filled states, over all its element's atoms, and its marks are the means around their 10% and 90% points. Its count includes its share of the bonds, so a formally empty shell has one too.", "Energies are from the valence-band top, and states are counted down to −12 eV, or −17 for K 3p and S 3p. A shell may have gaps between its marks, so its centre is a mean and needn't be a level. Weight in a distant band can pull a mark far out, and the centre too.", "The shares of the highest filled and the lowest empty state are means over any states that are degenerate with them. Those within 0.3 eV can differ, since a flatter band nearby can outweigh that state.", "The remaining notes are on the crystal's structure and ground state.", "r²SCAN puts Cu's and Ag's filled d levels too high, so such a compound's gap is typically 0.6 to 1.1 eV too narrow, and can close."], "caution": "Some of these results are doubtful; see the notes after them.", "structure": {"cell": {"a": 17.573, "b": 4.265, "c": 11.586, "beta": 108.25}, "sites": [["K", "4i", 0.1679, 0, 0.3404], ["K", "4i", 0.3134, 0, 0.1587], ["Ag", "4i", 0.092, 0, 0.0111], ["Ag", "4i", 0.0888, 0, 0.5848], ["Ag", "4i", 0.4777, 0, 0.8677], ["Ag", "4i", 0.4868, 0, 0.6223], ["S", "4i", 0.0332, 0, 0.7753], ["S", "4i", 0.3378, 0, 0.886], ["S", "4i", 0.354, 0, 0.4595]], "relaxed_in": "r²SCAN", "starting_structure": "a measured one from the Crystallography Open Database"}, "values": {"filled_shells": {"K 3p": {"electrons_per_atom": 6.0, "centre_eV": -14.06, "lower_mark_eV": -14.3, "upper_mark_eV": -13.7}, "Ag 4d": {"electrons_per_atom": 9.8, "centre_eV": -4.11, "lower_mark_eV": -5.3, "upper_mark_eV": -2.4}, "S 3p": {"electrons_per_atom": 5.1, "centre_eV": -2.75, "lower_mark_eV": -5.4, "upper_mark_eV": -0.9}}, "shares_within_0.3_eV_of_the_valence_band_top_percent": {"S 3p": 68, "Ag 4d": 29, "the rest": 4}, "shares_within_0.3_eV_of_the_conduction_band_bottom_percent": {"S 3p": 39, "Ag 4d": 9, "the rest": 52}, "shares_of_the_highest_filled_state_percent": {"S 3p": 71, "Ag 4d": 28, "the rest": 1}, "shares_of_the_lowest_empty_state_percent": {"S 3p": 31, "Ag 4d": 10, "the rest": 59}}, "ground_state": {"method": "r²SCAN", "program": "our DFT code", "energy_above_hull_meV_per_atom": 0, "magnetic_order": "none"}, "notes_on_the_results": {"notes": ["The highest energy at which K 3p holds most of the states is −13.83 eV, and the next band begins 0.60 eV above that.", "The rest of the states lies in shells that aren't named, such as most elements' outer s, or in no orbital, as between the atoms. At the conduction-band bottom it is so large that the named shells are a poor description. Most metals' empty p shells aren't projected on, so their neighbours' counts and shares take in part of that weight."]}, "run_times": {"this_property": ["Our DFT code, r²SCAN single point with density of states (18 atoms, 147 k-points, 980-point k-mesh for the density of states): 84 s on 16 vCPUs (AMD EPYC)."]}}